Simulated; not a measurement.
{"formula": "MnIrBr6", "space_group": "P-31m", "property": "electric field gradients and quadrupole couplings", "method": {"name": "r²SCAN+U+rVV10 (U = 1.7 eV on Mn)", "program": "dft", "known_error": "These runs use the DFT code's usual PAW data, as the ground state did."}, "notes": ["The gradients are for atoms at rest. Vzz is the tensor's principal value of largest size. A coupling is the size of eQVzz/h, for the isotope's tabulated quadrupole moment Q (Stone, IAEA, INDC(NDS)-0833, 2021).", "Spin–orbit coupling is left out, which can move the gradients at and beside Ir. In our tests it moved some heavy elements' by next to nothing, and Bi's in Bi₂Se₃ by over half.", "The gradients are those of the magnetic state, whose order, uneven filling of the orbitals or slight distortion can give a site a gradient or an asymmetry that the structure's symmetry forbids. Where it makes a site's atoms differ, the largest is given. An NQR line leaves out the hyperfine field of that order, which would split it.", "The gradient at Ir depends on how its open d shell is filled, which spin–orbit coupling, left out here, can change. In our tests on four salts of Fe with nearly degenerate d orbitals, the splittings were mostly 1.6 to 3 times too large.", "The remaining notes are on the crystal's structure and ground state.", "The magnetic orders were compared without spin–orbit coupling, which is strong on Ir, and can change which is lowest.", "r²SCAN+U+rVV10 can choose the wrong magnetic order, or give one to a crystal that really has none."], "caution": "Some of these results are doubtful; see the notes after them.", "values": {"sites": {"Mn": {"Vzz_1e21_V_per_m2": -0.21, "asymmetry": 0.0, "isotope": "55Mn", "quadrupole_coupling_size_MHz": 1.69, "highest_NQR_line_MHz": 0.506}, "Ir": {"Vzz_1e21_V_per_m2": -9.34, "asymmetry": 0.0, "Vzz_axis": "along c", "isotope": "191Ir", "quadrupole_coupling_size_MHz": 184, "highest_NQR_line_MHz": 92.1}, "Br": {"Vzz_1e21_V_per_m2": 37.4, "asymmetry": 0.82, "isotope": "79Br", "quadrupole_coupling_size_MHz": 279, "highest_NQR_line_MHz": 154}}}, "structure": {"cell": {"a": 6.393, "c": 6.301}, "sites": [["Mn", "1a", 0, 0, 0], ["Ir", "1b", 0, 0, 0.5], ["Br", "6k", 0.3142, 0, 0.267]], "relaxed_in": "r²SCAN+U+rVV10 (U = 1.7 eV on Mn)", "starting_structure": "a calculated one from the Alexandria database"}, "ground_state": {"method": "r²SCAN+U+rVV10", "program": "dft", "energy_above_hull_meV_per_atom": 47, "magnetic_order": "ferrimagnetic"}, "notes_on_the_results": {"notes": ["By Löwdin's projections in the DFT code, Ir's d orbitals hold 7.69 electrons, and dxy + dx²−y² − (dxz + dyz)/2 − dz² is −0.13, with z along the axis of Vzz. These counts move charge from anions to cations, so they compare only between sites with like neighbours, and to about 0.03 electron. A positive imbalance makes Vzz more positive, but uneven p orbitals, which aren't counted, often outweigh it.", "The gradient at Ir is less sure than the known error says.", "At Mn and Br, a coarser mesh of k-points may change the gradient by up to a quarter, or by 0.04 × 10²¹ V/m² where it is small.", "Where the asymmetry is near 1, Vzz's sign and axis say little.", "The remaining notes are on the crystal's structure and ground state.", "The crystal's relaxation began in space group C2/m with 8 atoms in the primitive cell, and ended within 0.03 Å of the higher symmetry of space group P-31m.", "The electrons with a U may settle in several states, and this is the lowest that a search found in this cell.", "The crystal comes out as a metal with its U, which suits insulators: a U favours moments, and an order of charges or orbitals that would open a gap can be missed.", "Spin–orbit coupling takes the ground state's density of states at the Fermi level from 0.52 to 0.31 per eV per atom. So large a change may come from a sharp peak, and is then unreliable."]}, "run_times": {"this_property": ["r²SCAN+U+rVV10 single point with electric field gradients (8 atoms, 1,792 k-points, spin-polarised): 2.3 min on 16 vCPUs (Intel Xeon).", "r²SCAN+U+rVV10 single point with electric field gradients on a coarser k-mesh as a check (8 atoms, 800 k-points, spin-polarised): 28 s on 16 vCPUs (Intel Xeon).", "r²SCAN+U+rVV10 single point (8 atoms, 448 k-points, spin-polarised): 62 s on 16 vCPUs (Intel Xeon).", "Together these used 61 vCPU-minutes."]}}